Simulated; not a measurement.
{"formula": "C40H34N4", "space_group": "P-1", "property": "band gap", "method": {"name": "HSE06, without phonons or spin–orbit coupling, but for the values that name the coupling", "program": "dft", "known_error": ""}, "values": {"band_gap_eV": 1.84, "gap_type": "direct", "valence_top_at": "Γ", "conduction_bottom_at": "Γ", "least_direct_gap_eV": 1.84, "band_gap_with_spin_orbit_eV": 1.84}, "structure": {"cell": {"a": 8.336, "b": 8.399, "c": 10.329, "alpha": 74.49, "beta": 89.42, "gamma": 88.03}, "sites": [["C", "2i", -0.0021, 0.4373, 0.2643], ["C", "2i", 0.0101, 0.6327, 0.597], ["C", "2i", 0.1025, 0.7665, 0.1181], ["C", "2i", 0.1464, 0.5179, 0.8059], ["C", "2i", 0.1568, 0.6647, 0.532], ["C", "2i", 0.1532, 0.4576, 0.191], ["C", "2i", 0.177, 0.8951, 0.0317], ["C", "2i", 0.1912, 0.6181, 0.1191], ["C", "2i", 0.1954, 0.0232, 0.6587], ["C", "2i", 0.2079, 0.1513, 0.2747], ["C", "2i", 0.2483, 0.3145, 0.1945], ["C", "2i", 0.2652, 0.136, 0.7059], ["C", "2i", 0.2929, 0.5508, 0.7406], ["C", "2i", 0.301, 0.6288, 0.6034], ["C", "2i", 0.3143, 0.8305, 0.9772], ["C", "2i", 0.3299, 0.0479, 0.2587], ["C", "2i", 0.3777, 0.1015, 0.8239], ["C", "2i", 0.4208, 0.9206, 0.8824], ["C", "2i", 0.4413, 0.1468, 0.1649], ["C", "2i", 0.4587, 0.6806, 0.5373], ["H", "2i", -0.0024, 0.7736, 0.1786], ["H", "2i", 0.1005, 0.3382, 0.46], ["H", "2i", 0.1004, 0.1199, 0.3332], ["H", "2i", 0.116, 0.0598, 0.5726], ["H", "2i", 0.1437, 0.4603, 0.9132], ["H", "2i", 0.1414, 0.0238, 0.0105], ["H", "2i", 0.1587, 0.7198, 0.424], ["H", "2i", 0.215, 0.8916, 0.7031], ["H", "2i", 0.242, 0.2669, 0.6584], ["H", "2i", 0.3249, 0.1551, 0.9009], ["H", "2i", 0.3403, 0.9169, 0.3044], ["H", "2i", 0.4035, 0.5205, 0.7977], ["H", "2i", 0.4027, 0.583, 0.013], ["H", "2i", 0.4645, 0.6658, 0.4355], ["H", "2i", 0.4407, 0.3898, 0.4054], ["H", "2i", 0.4772, 0.8112, 0.5302], ["H", "2i", 0.486, 0.1719, 0.7936], ["N", "2i", 0.3203, 0.663, 0.0354], ["N", "2i", 0.3893, 0.3091, 0.1271]], "relaxed_in": "r²SCAN+rVV10", "starting_structure": "a measured one from the Crystallography Open Database"}, "ground_state": {"method": "r²SCAN+rVV10", "program": "dft", "energy_above_hull_meV_per_atom": 186, "band_gap_eV": 1.47, "magnetic_order": "none"}, "notes_on_the_results": {"notes": ["Spin–orbit coupling doesn't change the gap in r²SCAN on this structure, and so is taken not to change HSE06's."]}, "run_times": {"this_property": ["HSE06 single point with band energies (78 atoms, 18 k-points, bands at 6 k-points): 42 s on 32 vCPUs (Intel Xeon).", "r²SCAN single point, 2 runs (78 atoms): 17 s (18 k-points) and 22 s (72 k-points) on 16 vCPUs.", "r²SCAN single point with band energies, 2 runs (78 atoms, 18 k-points): 12 s (bands at 23 k-points) and 67 s (bands at 68 k-points) on 16 vCPUs.", "r²SCAN+SOC single point with band energies (78 atoms, 18 k-points, with a search for the band edges over many further k-points): 20 s on 16 vCPUs (AMD EPYC).", "Together these used 59 vCPU-minutes.", "Of these, the runs added for a study of the band edges with spin–orbit coupling (methods run: r²SCAN, r²SCAN+SOC) used 37 vCPU-minutes.", "A calculation may also rest on runs that weren't added for it."]}}